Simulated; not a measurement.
{"formula": "TiCo2Cu", "space_group": "Fm-3m", "property": "plasma frequency and Fermi velocity", "method": {"name": "r²SCAN", "program": "The DFT code and BoltzTraP2 26.3.1", "known_error": "In our tests on 28 metals, its plasma frequencies missed the measured ones by 13% in the median and were mostly too high, most of all in the magnets Fe and FeSn, at 1.7 and 2.6 times the measured."}, "notes": ["BoltzTraP2 interpolated the bands from 189 irreducible k-points. The sums over the Fermi surface are at 300 K, without spin–orbit coupling, averaged over magnetic domains. The plasma frequency is Drude's, unscreened. All electrons are taken to have one mean free path λ, which isn't calculated. Correlations that make electrons heavier are left out.", "These are the figures of the magnetic order that is given, and can change much with that order.", "The remaining notes are on the crystal's structure and ground state.", "r²SCAN puts the magnetic metals Cr, Fe and Co too low in energy beside many of their compounds, so one that has been made can seem unstable, most of all where that element is among its competing phases.", "r²SCAN can give a metal moments that are too large, or that the real one lacks, and can choose the wrong order."], "caution": "The crystal's structure or ground state is in some doubt; see the notes after the results.", "structure": {"cell": {"a": 5.791}, "sites": [["Ti", "4a", 0, 0, 0], ["Co", "8c", 0.25, 0.25, 0.25], ["Cu", "4b", 0.5, 0.5, 0.5]], "relaxed_in": "r²SCAN", "starting_structure": "a calculated one from the Alexandria database"}, "values": {"plasma_frequency_eV": 3.93, "rms_fermi_velocity_1e5_m_per_s": 3.63, "resistivity_times_mean_free_path_1e-16_ohm_m2": 12.1}, "ground_state": {"method": "r²SCAN", "program": "dft", "energy_above_hull_meV_per_atom": 118, "magnetic_order": "antiferromagnetic"}, "notes_on_the_results": {"notes": ["On their own k-mesh, these sums have 0.54 states per eV and atom at the Fermi level.", "The remaining notes are on the crystal's structure and ground state.", "Another structure of this formula, one from Alexandria in space group P4/mmm, lies 33 meV per atom below the crystal.", "In its magnetic order, a distortion strains the crystal by up to 2.9%, which is averaged out in the structure that is given."]}, "run_times": {"this_property": ["r²SCAN single point with band energies, 3 runs (8 atoms, 864 k-points, spin-polarised): from 14 s (bands at 84 k-points) to 31 s (bands at 320 k-points) on 16 vCPUs (Intel Xeon), summing to 70 s.", "BoltzTraP2, band interpolation and Boltzmann transport, 2 runs (8 atoms, 16 bands): 8 s (84 irreducible k-points) and 9 s (189 irreducible k-points) on 4 vCPUs (Intel Xeon).", "Together these used 20 vCPU-minutes."]}}